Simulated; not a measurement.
{"material": "amorphous Si₄₁Mg₃₁Al₂₈ oxide", "nominal_atomic_percent": {"Al": 10.98, "Mg": 12.16, "O": 60.78, "Si": 16.08}, "how_its_cells_were_made": "The learned potential PET-MAD-S 1.6 cooled 6 melts of about 100 atoms (starting temperature 3700 to 4200 K) at 80 to 92 K/ps, with its pressure corrected to DFT's, to 45% of their starting temperature, and then to 300 K in a few ps. VASP, in r²SCAN+rVV10 without spin, then relaxed each glass's atoms and volume at 0 K. Springs kept the hot anions from pairing. So fast a quench leaves more disorder than a real glass has, and the composition may really crystallise or unmix.", "cells": 6, "density": {"method": "The volume that VASP's r²SCAN+rVV10 gave after the learned potential's quench.", "known_error": "It was 4% from the measured density (root mean square) in 45 oxide glasses and dense films.", "g_per_cm3": 2.75}, "thermal_conductivity": {"method": "Calculated by the harmonic theory of Allen and Feldman, in r²SCAN+rVV10 without spin, by our plane-wave PAW DFT code. That relaxed each cell's atoms again at its volume, to 0.003 eV/Å, and found its force constants by perturbation theory, at 500 eV and Γ. They were interpolated to 4×4×4 wavevectors, with the long-ranged forces of the Born charges. A mode's diffusivity sums its couplings to the others by the heat flux, and we gave that sum's delta function a Gaussian's standard deviation of 1.4 to 1.5 meV, which is four spacings of the lower half of the modes. The modes have Bose–Einstein statistics, and the structure is frozen at every temperature. Anharmonicity, the long free paths of sound waves, any electrons' heat and a film's interfaces are left out.", "known_error": "It usually reads low, and it failed its check on films. For about 55 bulk oxide glasses at room temperature, it gave a median 0.8 of the measured value, and 0.65 to 1.1 for eight in ten. About a quarter of those were measured as diffusivities, which we multiplied by our own heat capacities. For 19 oxide and nitride films the median was 0.8 too, but that range was 0.5 to 1.6, and it predicted the changes between one laboratory's films no better than assuming none. In–Zn and In–Ga–Zn oxides read 0.45 to 0.75, and no oxide of Hf or Zr could be checked. Other temperatures are nearly unchecked, and the cold values can be much lower still, as Si₃N₄'s was at 100 K.", "numerical_tests": "In tests on three to fourteen oxide cells each, other k-points, a higher cutoff or HSE06 moved the value at 300 K by under 2%. Twice the atoms moved Al₂O₃'s by 2%, and SiO₂'s by −1 ± 8%. VASP's force constants, with our own sum, agreed within 3% in two cells.", "cautions": ["Some of these results are doubtful; see the notes after them."], "at_300_k_w_per_m_k": 1.13, "its_standard_error_over_the_cells": 0.04, "by_cell_at_300_k_w_per_m_k": {"1": 1.08, "2": 0.991, "3": 1.16, "4": 1.27, "5": 1.08, "6": 1.2}, "thermal_diffusivity_at_300_k_mm2_per_s": 0.517, "by_temperature_w_per_m_k": {"100 K": 0.511, "150 K": 0.754, "200 K": 0.924, "250 K": 1.04, "300 K": 1.13, "400 K": 1.24, "500 K": 1.3, "600 K": 1.34}, "notes_on_the_results": {"cautions": ["In cell 6, some interpolated modes away from Γ are imaginary, and are left out."]}}, "minimum_thermal_conductivity": {"method": "Cahill and Pohl's formula, for comparison, with the speeds of sound from Voigt's averages of VASP's r²SCAN+rVV10 elastic constants. For those a learned potential proposed how the ions follow a strain.", "known_error": "For about 75 oxides and nitrides, the value at 300 K was a median 1.0 times the measured one, and 0.7 to 1.6 for eight in ten. Such cells' Young's moduli average about a fifth under the measured ones, so the speeds are probably a tenth low.", "longitudinal_and_transverse_speeds_km_per_s": [6.81, 3.83], "at_300_k_w_per_m_k": 1.2, "at_high_temperature_w_per_m_k": 1.5}, "thermodynamics": {"method": "Our harmonic sums over the same r²SCAN+rVV10 modes of our DFT code, at constant volume.", "known_error": "They weren't checked against measurements. They leave out anharmonicity, expansion, the glass transition and the configurational entropy.", "heat_capacity_j_per_g_k": {"100 K": 0.264, "150 K": 0.437, "200 K": 0.582, "250 K": 0.699, "300 K": 0.793, "400 K": 0.928, "500 K": 1.01, "600 K": 1.07}, "vibrational_entropy_at_300_k_j_per_k_and_mole_of_atoms": 14.4, "zero_point_energy_mev_per_atom": 92.9}, "vibrations": {"method": "Our sums over the same harmonic r²SCAN+rVV10 modes and Allen–Feldman diffusivities of our DFT code, with the cells pooled. A participation ratio is 1 where all atoms share a mode's energy equally.", "known_error": "They weren't checked against measurements. In four cells of various glasses, VASP's wavenumbers agreed within about 5 cm⁻¹ (root mean square). So small a cell describes the lowest band poorly, and overstates a localised mode's participation ratio.", "columns": ["per cent of the modes", "their mean diffusivity in mm²/s", "per cent of the conductivity at 300 K", "their mean participation ratio at Γ", "per cent of the infrared intensity at Γ, by the Born charges of every cell"], "by_wavenumber_per_cm": {"0 to 100": [3.9, 1.049, 12.3, 0.38, 0.4], "100 to 200": [12.5, 0.71, 25.7, 0.48, 2.0], "200 to 300": [14.9, 0.607, 24.2, 0.46, 4.5], "300 to 400": [14.3, 0.498, 17.1, 0.47, 8.3], "400 to 500": [12.5, 0.391, 10.2, 0.45, 10.4], "500 to 600": [9.6, 0.301, 5.1, 0.39, 10.2], "600 to 700": [6.8, 0.252, 2.4, 0.31, 7.6], "700 to 800": [5.8, 0.165, 1.1, 0.21, 7.1], "800 to 900": [4.5, 0.096, 0.4, 0.1, 11.7], "900 to 1000": [6.4, 0.167, 0.7, 0.14, 17.0], "1000 to 1100": [5.6, 0.188, 0.5, 0.13, 13.4], "1100 to 1200": [2.8, 0.178, 0.2, 0.07, 6.6], "1200 to 1300": [0.3, 0.088, 0.0, 0.03, 0.9]}}, "dielectric_response": {"method": "Perturbation theory in r²SCAN+rVV10 by our DFT code, on a shifted 2×2×2 mesh, with the ions' part from the harmonic modes at Γ. One soft mode can dominate that part in a cell, so these are medians over every cell.", "known_error": "These weren't themselves checked against measurements. In 356 oxide cells both constants were a median 2% above those of a method in VASP, whose static constant erred by about 25% against measured oxides. That one was 1.6 to 1.8 times too high for five of nine films with much La or Zr, and only 0.4 to 0.6 of the four highest measured constants, those of Nb₂O₅, SrTa₂O₆, LaLuO₃ and a bismuth borate.", "electronic_dielectric_constant": 2.52, "static_dielectric_constant": 6.66, "mean_born_charges_e": {"Al": 2.73, "Mg": 2.03, "O": -1.7, "Si": 3.07}}, "run_times": ["r²SCAN+rVV10 relaxation, perturbation theory with a field and Allen–Feldman sums in our DFT code, 6 runs (97 to 102 atoms): 339 to 441 s each on 16 vCPUs (AMD EPYC)."]}